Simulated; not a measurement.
{"formula": "Ba2Sb2Te", "space_group": "I4/mmm", "property": "relaxed structure and formation energy", "method": {"name": "r²SCAN+rVV10", "program": "dft"}, "notes": ["A learned potential took the relaxation's first steps, and DFT finished it. No distortion of lower symmetry was looked for, except any that an order of spins or orbitals brings, so the crystal may be unstable against one.", "The values with spin–orbit coupling rest on a further run, with no atom moved. All the others leave it out.", "The hull is built from a list of measured and predicted phases of these elements, in the same method. Most of those were relaxed by a learned potential and then loosely by DFT, which in a few left the potential's cell as it was.", "The states at the Fermi level are averaged over about 0.1 eV.", "The formation energy is relative to bcc Ba, rhombohedral Sb and trigonal Te.", "Our list of phases has no other structure of this formula, so none was compared."], "structure": {"cell": {"a": 4.397, "c": 18.845}, "sites": [["Ba", "4e", 0, 0, 0.3986], ["Sb", "4d", 0, 0.5, 0.25], ["Te", "2a", 0, 0, 0]], "relaxed_in": "r²SCAN+rVV10", "before_relaxation": {"source": "a calculated one from the Alexandria database", "space_group": "I4/mmm", "cell": {"a": 4.439, "c": 19.135}, "sites": [["Ba", "4e", 0, 0, 0.3981], ["Sb", "4d", 0, 0.5, 0.25], ["Te", "2a", 0, 0, 0]]}}, "values": {"formation_energy_eV_per_atom": -1.323, "energy_above_hull_meV_per_atom": 64, "cohesive_energy_eV_per_atom": 3.83, "band_gap_eV": 0.0, "states_at_fermi_level_per_eV_per_atom": 0.17, "unenhanced_sommerfeld_coefficient_mJ_per_K2_per_mol_of_atoms": 0.41, "density_g_per_cm3": 5.89, "volume_Å3_per_atom": 36.43, "magnetic_order": "none", "formation_energy_with_spin_orbit_eV_per_atom": -1.322, "band_gap_with_spin_orbit_eV": 0.0, "states_at_fermi_level_with_spin_orbit_per_eV_per_atom": 0.18, "dimensions_of_bonding": 3, "is_polar": false, "nearest_neighbours_Å": {"Sb–Sb": 3.11, "Ba–Sb": 3.56, "Ba–Te": 3.65}, "neighbours": {"Ba": "4 Sb at 3.56 Å, 4 Te at 3.65 Å and 1 Ba at 3.82 Å", "Sb": "4 Sb at 3.11 Å and 4 Ba at 3.56 Å", "Te": "8 Ba at 3.65 Å [TeBa₈ cube]"}, "lowest_mixture_of_other_formulas": [{"formula": "BaSb2", "space_group": "P2_1/m", "share_of_atoms": 0.6, "formation_energy_eV_per_atom": -0.903, "structure_is_from": "the Materials Project"}, {"formula": "BaTe", "space_group": "Fm-3m", "share_of_atoms": 0.4, "formation_energy_eV_per_atom": -2.114, "structure_is_from": "the Materials Project"}], "energy_above_that_mixture_meV_per_atom": 64}, "notes_on_the_results": {"notes": ["Through its 4 Te, Ba shares a face with 1 Ba, edges with 8 Ba, and corners with 8 Ba (Ba–Te–Ba 117 to 180°). That count leaves out Sb.", "No moments survive from a start with parallel spins. The first, coarse run had moments, which died in the relaxation.", "It has no gap, as the valence and conduction bands overlap, by at least 0.22 eV.", "With spin–orbit coupling it has no gap, as the valence and conduction bands overlap by at least 0.19 eV. Without it there is none, as they overlap by at least 0.22 eV. The two overlaps come from different k-points, so a change in them needn't all be the coupling's."], "on_the_method": {"known_error": "On compounds with a large volume per atom in our tests, it missed measured formation enthalpies by 0.06 eV per atom and volumes by 1.7% on average. Its competing phases and elements may have used any of our builds. Put on one zero, their energies agreed within 0.13 meV per atom in nine of ten, but about one magnetic run in fifty ended in another state."}}, "run_times": {"relaxation_and_ground_state": ["The learned potential PET-MAD, first guess at the structure, which DFT may not use (5 atoms): 12 s on 4 vCPUs (AMD EPYC).", "r²SCAN+rVV10 single point, 3 runs (5 atoms): from 6 s (75 k-points, spin-polarised) to 10 s (243 k-points, spin-polarised, light settings) on 4 vCPUs (AMD EPYC), summing to 22 s.", "r²SCAN+rVV10 relaxation, 3 runs (5 atoms): from 9 s (243 k-points, spin-polarised, 6 steps) to 12 s (512 k-points, 5 steps) on 16 vCPUs (AMD EPYC), summing to 31 s.", "r²SCAN+rVV10 single point with band energies, 4 runs (5 atoms, 147 k-points): from 7 s (bands at 42 k-points) to 8 s (bands at 21 k-points) on 4 vCPUs (AMD EPYC), summing to 31 s.", "r²SCAN+rVV10 single point with band energies (5 atoms, 147 k-points, bands at 390 k-points): 14 s on 16 vCPUs (Intel Xeon).", "r²SCAN+rVV10 single point with density of states (5 atoms, 147 k-points, 1,176-point k-mesh for the density of states): 12 s on 4 vCPUs (AMD EPYC).", "r²SCAN+rVV10+SOC single point with density of states (5 atoms, 147 k-points, 1,176-point k-mesh for the density of states): 35 s on 16 vCPUs (AMD EPYC).", "r²SCAN+rVV10+SOC single point with band energies (5 atoms, 147 k-points, bands at 11 k-points): 7 s on 16 vCPUs (Intel Xeon).", "Together these used 28 vCPU-minutes."]}}